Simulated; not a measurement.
{"formula": "Hf8Co3Cu", "space_group": "C222", "property": "magnetic ground state among collinear orders", "method": {"name": "r²SCAN", "program": "dft", "known_error": "On metals of V to Ni other than oxides and halides in our tests, it told rightly whether a magnet has a net moment or is an antiferromagnet in 82 of 96, made strong magnets' net moments 14% too large on average, and gave moments to 13 of 22 that have no magnetic order. Its competing phases and elements may have used any of our builds. Put on one zero, their energies agreed within 0.13 meV per atom in nine of ten, but about one magnetic run in fifty ended in another state."}, "notes": ["The moments are spins alone, and a site's is that within a sphere whose radius is about 0.4 of its atom's shortest bond.", "A label such as Hf1 counts that element's sites, in the structure's order.", "The values with spin–orbit coupling rest on a further run, with no atom moved and the spins started along c. All the others leave it out.", "Moments that are too large can reverse the polarisation's sign, as they do in iron.", "r²SCAN puts the magnetic metals Cr, Fe and Co too low in energy beside many of their compounds, so one that has been made can seem unstable, most of all where that element is among its competing phases.", "In our tests r²SCAN made most magnetic metals' net moments too large, a few by over half. A weak moment can be several times too large, and even a large one may not be real."], "caution": "Some of these results are doubtful; see the notes after them.", "values": {"magnetic_order": "ferrimagnetic", "kind_of_order_is_decided_in_this_method": true, "net_moment_μB_per_formula_unit": 1.02, "magnetisation_T": 0.055, "site_moments_μB": {"Hf1": -0.06, "Co1": -0.57, "Co2": 0.63, "Co3": 1.1}, "spin_polarisation_at_fermi_level_percent": -3, "with_spin_orbit": {"sizes_of_spin_moments_μB": {"Co": {"from": 0.55, "to": 1.09}}, "net_spin_moment_μB_per_formula_unit": 1.01}, "without_it_on_the_same_k_points": {"sizes_of_spin_moments_μB": {"Co": {"from": 0.57, "to": 1.09}}, "net_spin_moment_μB_per_formula_unit": 1.0}, "list_of_orders": [{"order": "the ground state's order (spins opposed in all of the Co1–Co2 pairs at 2.74 Å, none of the Co2–Co3 pairs at 4.44 Å and none of the Co2–Co2 pairs at 5.24 Å)", "energy_meV_per_magnetic_atom": 0}, {"order": "spins opposed in all of the Co1–Co2 pairs at 2.74 Å, all of the Co2–Co3 pairs at 4.44 Å and all of the Co2–Co2 pairs at 5.24 Å", "energy_meV_per_magnetic_atom": 6.0}, {"order": "spins opposed in all of the Co1–Co2 pairs at 2.74 Å, half of the Co2–Co3 pairs at 4.44 Å and none of the Co2–Co2 pairs at 5.24 Å (0.2 to 1.1 μB on Co)", "energy_meV_per_magnetic_atom": 13.0}]}, "structure": {"cell": {"a": 5.481, "b": 8.921, "c": 8.88}, "sites": [["Hf", "4k", 0.25, 0.25, 0.5785], ["Hf", "4k", 0.25, 0.25, 0.9235], ["Hf", "8l", 0.2482, 0.4224, 0.2431], ["Co", "2a", 0, 0, 0], ["Co", "2b", 0, 0.5, 0], ["Co", "2c", 0.5, 0, 0.5], ["Cu", "2d", 0, 0, 0.5]], "relaxed_in": "r²SCAN", "starting_structure": "a calculated one, made by putting other elements into a structure from the Materials Project or the Crystallography Open Database and relaxing it with the learned potential PET-OMat"}, "ground_state": {"method": "r²SCAN", "program": "dft", "energy_above_hull_meV_per_atom": 74}, "notes_on_the_results": {"notes": ["By their coarse meshes of k-points, the list's energies can be several meV off.", "The polarisation is averaged over about 0.1 eV, and is negative since it favours the minority spin.", "Spins are opposed in all of the Co1–Co2 pairs at 2.74 Å.", "This is the lowest state found from 17 collinear starts. The list's distances and energies, per Co, are from rougher runs with fewer k-points, on the structure relaxed from parallel spins. Some spins of a parallel start turned over by themselves, so there is no relaxed parallel state to compare with. The list leaves out further states, from +16.6 up."]}}